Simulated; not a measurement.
{"formula": "RbCl", "space_group": "Fm-3m", "property": "the elastic constants, and the bulk, shear and Young's moduli", "method": {"name": "small strains, starting from the crystal as relaxed in BLYP", "program": "our DFT code", "run_in": "BLYP", "as_run": ["Our DFT code strained the relaxed crystal, in BLYP."], "in_general": "The cell is strained slightly along each independent direction, its atoms are relaxed, and the elastic constants are read from the stresses, in the ground state's own method and magnetic order. The moduli are Hill's means for a dense polycrystal at 0 K. They say how a perfect crystal gives at first, and nothing of when it yields or breaks. Our DFT code, VASP or ABINIT gives the forces and stresses, and our own scripts fit the constants to them. Outside our DFT code they also relax the atoms, and they correct VASP's stress for its cutoff."}, "notes": ["Our DFT code strained the relaxed crystal, in BLYP."], "structure": {"cell": {"a": 6.81}, "sites": [["Rb", "4a", 0, 0, 0], ["Cl", "4b", 0.5, 0.5, 0.5]], "relaxed_in": "BLYP", "starting_structure": "a measured one from the Crystallography Open Database"}, "values": {"bulk_modulus_in_GPa": 13, "shear_modulus_in_GPa": 7, "Young's_modulus_in_GPa": 19}, "notes_on_the_results": {"notes": ["Elastic constants in GPa (atoms relaxed under strains of about 1%): C₁₁ = 27.8, C₁₂ = 5.2, C₄₄ = 5.5.", "A polycrystal, by Hill's mean: bulk modulus 12.7 GPa, shear modulus 7.4 GPa, Young's modulus 18.5 GPa, Poisson's ratio 0.26."]}, "run_times": {"this_calculation": ["Our DFT code, BLYP relaxation in a fixed cell for the elastic constants, 2 runs (2 atoms, 6×6×6 k-mesh, 1 step): 1 s each on 4 vCPUs (Intel Xeon)."]}}